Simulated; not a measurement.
{"formula": "PuCl2", "space_group": "P-3m1", "property": "magnetic ground state among collinear orders", "method": {"name": "r²SCAN+rVV10", "program": "dft", "known_error": "On compounds of Ce, Yb and the actinides in our tests, it told rightly whether a magnet has a net moment or is an antiferromagnet in 29 of 41, and gave moments to 30 of 43 that have no magnetic order."}, "notes": ["The moments are spins alone, and a site's is that within a sphere whose radius is about 0.4 of its atom's shortest bond.", "The values with spin–orbit coupling rest on a further run, with no atom moved and the spins started along c. All the others leave it out. A small change in an actinide's spin doesn't show that the coupling matters little.", "The polarisation is averaged over about 0.1 eV.", "A partly filled 5f shell has several states in r²SCAN, and a calculation can end in one that is up to 0.1 eV per atom above the lowest, with another gap and another ranking of the magnetic orders. In our tests, r²SCAN's volumes for metals with moments on plutonium ran from 6% too small to 10% too large. In our tests, r²SCAN put plutonium's dihalides, Pu₂Cl₅ and Pu₂Br₅ 50 to 150 meV per atom below mixtures of the metal and the trihalide. That is doubtful, since a study of the phase diagram of Pu and PuCl₃ found no lower chloride (Los Alamos report LADC-5728).", "The moments on plutonium are the spins alone, without the orbital moment, which opposes the spin and is usually as large or larger. The real moments on plutonium, and their order, may be quite different, and in many such metals they vanish. With five 5f electrons plutonium's real moment is about 1 μB at most, and with six it is zero, so a larger spin here doesn't mean a larger real moment.", "Without a U, r²SCAN+rVV10 can turn an insulating oxide or halide with moments into a metal.", "r²SCAN+rVV10 can give a metal moments that are too large, or that the real one lacks, and can choose the wrong order."], "caution": "Some of these results are doubtful; see the notes after them.", "structure": {"cell": {"a": 3.749, "c": 6.481}, "sites": [["Pu", "1a", 0, 0, 0], ["Cl", "2d", "1/3", "2/3", 0.276]], "relaxed_in": "r²SCAN+rVV10", "starting_structure": "a calculated one from the Alexandria database"}, "values": {"magnetic_order": "ferromagnetic", "kind_of_order_is_decided_in_this_method": false, "net_moment_μB_per_formula_unit": 6.0, "magnetisation_T": 0.89, "site_moments_μB": {"Pu": 5.12}, "spin_polarisation_at_fermi_level_percent": 100, "whole_band_gap_of_the_insulating_spin_eV": 5.1, "with_spin_orbit": {"sizes_of_spin_moments_μB": {"Pu": 4.92}, "net_spin_moment_μB_per_formula_unit": 5.86}, "without_it_on_the_same_k_points": {"sizes_of_spin_moments_μB": {"Pu": 5.12}, "net_spin_moment_μB_per_formula_unit": 6.0}, "list_of_orders": [{"order": "parallel spins", "energy_meV_per_magnetic_atom": 0}, {"order": "spins opposed in none of the Pu–Pu pairs at 3.75 Å and 1/4 at 6.49 Å", "energy_meV_per_magnetic_atom": 2.7}, {"order": "spins opposed in 1/3 of the Pu–Pu pairs at 3.75 Å and half at 6.49 Å", "energy_meV_per_magnetic_atom": 148}, {"order": "spins opposed in 2/3 of the Pu–Pu pairs at 3.75 Å and 3/4 at 6.49 Å", "energy_meV_per_magnetic_atom": 257}]}, "ground_state": {"method": "r²SCAN+rVV10", "program": "dft", "energy_above_hull_meV_per_atom": 110}, "notes_on_the_results": {"notes": ["By their coarse meshes of k-points, the list's energies can be several meV off.", "Another structure of this formula, one from the Materials Project in space group P4_2/mnm, lies 11 meV per atom below the crystal.", "The magnetic order is undecided, since the lowest states are too close to rank with confidence. One of them has opposed spins and no net moment, and the values are for another.", "This is the lowest state found from 11 collinear starts. The list's distances and energies, per Pu, are from rougher runs with fewer k-points, on the structure relaxed from parallel spins. With the two compared states relaxed and with the full k-points, the best other state lies 2.9 meV per Pu higher. The list leaves out further states, from +258 up.", "It is a half-metal, with its gap in the minority spin. DFT can miss strong correlation in the 5f bands of plutonium, so the real states at the Fermi level may be quite different.", "Spin–orbit coupling takes the ground state's density of states at the Fermi level from 0.30 to 0.16 per eV per atom."]}}